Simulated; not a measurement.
{"material": "CaAu₅ on Si(001)", "family": "metallic compounds on silicon and germanium", "design": {"semiconductor": "Si", "face": "(001)", "contact": "CaAu5"}, "name": "CaAu₅ on Si(001)", "semiconductor": "Si", "semiconductor_face": "(001)", "contact": "CaAu5", "contact_structure": "relaxed from COD 1510549", "contact_space_group": "F-43m", "spin": "none, so any magnetic order is left out", "terminating_element": null, "segregated_element": null, "method": "Periodic cells of alternating semiconductor and contact, each with two interfaces and its own orientation of the contact, which takes the strain. The learned potential PET-MAD chose each cell's endings and arrangement. Our DFT code then relaxed all but the semiconductor's middle in r²SCAN (PAW, 480 eV). A barrier joins r²SCAN's Fermi level to the bulk's HSE06 band edges through the electrostatic potential in that middle, with spin–orbit coupling in the valence edge. It and the interface energy are means of the cell's two interfaces. The interface energy is against the bulk semiconductor and the strained contact, whose strain energy is the learned potential's, at the chemical potentials given, which are in the middle of any range that is left free, and against the pure element for any added atoms. That with no reservoir has each cell at the potentials that favour it least, of those that the two crystals allow. A relaxation has settled once its forces are under 0.12 eV/Å and the next step promises under 0.03 eV, or once they are under 0.35 eV/Å and two steps have gained under 0.03 eV.", "check_against_measurements": {"summary": "This method failed its comparison with measurements on such contacts. Against published barriers of 12 compound contacts on Si and Ge, half of them sputtered nitrides and most with one reading, it was 0.30 eV off (root mean square). The difference between two contacts was 0.36 eV off, which is worse than the 0.26 eV of predicting none, and had the right sign in only 7 of 18 pairs that differ by 0.2 eV or more. Three of the nitrides, including the worst miss, had an amorphous layer at the interface, which the calculation lacks, but it fails without them too. SiGe and interface energies are unchecked. So these values are this method's, and aren't known to be a real contact's.", "properties": {}}, "notes": ["every interface is clean and at 0 K; the search lets the outer 3 to 4 Å of each crystal mix, which for a reactive metal can take up most or all of the contact, as that may be only 11 Å thick", "the search is short and can miss the lowest arrangement, and the barriers have no image lowering or band bending", "the k-mesh is shifted to leave out the zone's centre, so states at a band's very edge aren't sampled; a negative barrier means that the Fermi level lies in the band, and its size is rough", "VASP supplied the band edges' small steps from the k-mesh to the true extrema, and the spin–orbit shift"], "caution": "Some of these results are doubtful; see the notes after them.", "electron_barrier_eV": 0.37, "hole_barrier_eV": 0.75, "hse06_band_gap_eV": 1.12, "interface_energy_J_per_m2": 0.29, "interface_energy_with_no_reservoir_J_per_m2": 0.95, "values_are": "means over the cells", "cells_without_a_result": 0, "barrier_standard_error_eV": 0.28, "barrier_standard_error_is": "from these cells' scatter", "chemical_potentials_against_the_elements_eV": {"Si": 0.0, "Ca": -1.34, "Au": -0.27}, "cells": [{"contact_face": "(100)", "contact_strains_percent": [-1.3, -1.3], "area_angstrom2": 59.2, "formula": "Au30Ca11Si68", "electron_barrier_eV": 0.09, "hole_barrier_eV": 1.03, "interface_energy_J_per_m2": 0.33, "rough_electron_barriers_at_the_semiconductors_upper_and_lower_faces_from_the_field_in_its_middle_eV": [-0.03, 0.21], "k_mesh": [4, 4, 1], "largest_force_eV_per_angstrom": 0.106, "relaxation_settled": true, "thickest_mixed_layer_angstrom": 0.0, "contact_atoms": 41, "contact_atoms_over_3.6_angstrom_from_the_semiconductors": 25, "structure_from_the_learned_potential": {"lattice_angstrom": [[7.693, 0.0, 0.0], [0.0, 7.693, 0.0], [2.596, -3.556, 37.333]], "species": ["Au", "Au", "Au", "Au", "Au", "Ca", "Au", "Au", "Au", "Au", "Ca", "Au", "Ca", "Si", "Si", "Si", "Si", "Si", "Si", "Si", "Si", "Si", "Si", "Si", "Si", "Si", "Si", "Si", "Si", "Si", "Si", "Si", "Si", "Si", "Si", "Si", "Si", "Si", "Si", "Si", "Si", "Si", "Si", "Si", "Si", "Si", "Si", "Si", "Si", "Si", "Si", "Si", "Si", "Si", "Si", "Si", "Si", "Si", "Si", "Si", "Si", "Si", "Si", "Si", "Si", "Si", "Si", "Si", "Si", "Si", "Si", "Si", "Si", "Si", "Si", "Si", "Si", "Si", "Si", "Si", "Si", "Ca", "Ca", "Ca", "Au", "Au", "Ca", "Au", "Au", "Au", "Au", "Au", "Au", "Au", "Au", "Ca", "Ca", "Au", "Au", "Au", "Au", "Au", "Au", "Au", "Au", "Au", "Au", "Ca", "Ca"], "cartesian_positions_angstrom": [[1.779, 5.886, -14.848], [3.442, 3.737, -14.542], [5.582, 2.031, -14.612], [7.603, 7.803, -14.584], [4.737, 6.979, -14.552], [0.558, 3.038, -13.743], [5.698, 4.618, -13.175], [3.709, 1.767, -12.593], [0.434, 5.826, -12.471], [3.202, 6.449, -12.39], [5.984, 7.693, -11.882], [1.08, 0.954, -11.803], [2.787, 3.953, -11.016], [7.666, 5.056, -10.251], [0.042, 2.487, -10.186], [3.795, 1.276, -10.128], [3.731, 6.56, -10.033], [5.749, 5.753, -8.951], [5.785, 1.909, -8.917], [1.808, 5.786, -8.804], [1.891, 1.93, -8.782], [5.849, 7.676, -7.532], [5.714, 3.84, -7.538], [1.998, 3.866, -7.44], [1.839, 0.005, -7.436], [3.876, 3.85, -6.082], [3.863, -0.008, -6.174], [-0.009, 3.849, -6.165], [-0.027, 0.001, -6.07], [3.846, 5.77, -4.76], [3.846, 1.923, -4.76], [0.0, 5.77, -4.76], [0.0, 1.923, -4.76], [5.77, 1.923, -3.4], [5.77, 5.77, -3.4], [1.923, 1.923, -3.4], [1.923, 5.77, -3.4], [5.77, 3.846, -2.04], [5.77, 7.693, -2.04], [1.923, 3.846, -2.04], [1.923, 7.693, -2.04], [0.0, 0.0, -0.68], [0.0, 3.846, -0.68], [3.846, 0.0, -0.68], [3.846, 3.846, -0.68], [0.0, 1.923, 0.68], [0.0, 5.77, 0.68], [3.846, 1.923, 0.68], [3.846, 5.77, 0.68], [1.923, 5.77, 2.04], [1.923, 1.923, 2.04], [5.77, 5.77, 2.04], [5.77, 1.923, 2.04], [1.923, 7.693, 3.4], [1.923, 3.846, 3.4], [5.77, 7.693, 3.4], [5.77, 3.846, 3.4], [3.846, 3.846, 4.76], [3.846, 0.0, 4.76], [0.0, 3.846, 4.76], [0.0, 0.0, 4.76], [3.808, 5.77, 6.118], [3.804, 1.922, 6.118], [7.729, 5.771, 6.125], [7.73, 1.921, 6.119], [5.766, 1.91, 7.376], [5.764, 5.772, 7.385], [1.922, 1.916, 7.576], [1.927, 5.766, 7.579], [5.753, 3.836, 8.672], [5.764, 7.691, 8.704], [1.917, 3.839, 8.98], [1.936, 7.689, 8.984], [7.51, 3.862, 10.194], [4.006, 3.822, 10.209], [7.556, 7.684, 10.198], [4.002, 7.691, 10.238], [7.074, 1.9, 11.547], [4.475, 5.752, 11.557], [4.5, 1.915, 11.6], [7.086, 5.804, 11.59], [1.848, 3.88, 12.272], [1.944, 7.625, 12.456], [5.856, 3.953, 13.6], [0.347, 1.94, 13.814], [3.495, 5.591, 13.84], [5.792, 7.659, 13.913], [3.571, 2.035, 13.879], [0.533, 5.732, 14.279], [3.228, 7.426, 15.76], [7.106, 3.233, 16.026], [0.259, 0.316, 16.188], [2.176, 2.327, 16.168], [4.221, 4.064, 16.174], [6.158, 6.007, 16.311], [1.409, 5.227, 17.321], [5.19, 1.259, 17.561], [0.493, 2.246, 18.431], [4.216, 6.065, 18.382], [2.348, 0.335, 18.444], [6.044, 4.104, 18.49], [3.256, 3.332, 19.245], [7.212, 7.086, 19.34], [4.356, 0.268, 20.531], [0.481, 4.36, 20.272], [6.296, 2.105, 20.456], [2.37, 6.181, 20.648], [5.283, 5.116, 21.274], [1.482, 1.477, 21.214]]}, "structure_relaxed_in_r2scan": {"lattice_angstrom": [[7.693, 0.0, 0.0], [0.0, 7.693, 0.0], [2.666, -3.517, 37.387]], "species": ["Au", "Au", "Au", "Au", "Au", "Ca", "Au", "Au", "Au", "Au", "Ca", "Au", "Ca", "Si", "Si", "Si", "Si", "Si", "Si", "Si", "Si", "Si", "Si", "Si", "Si", "Si", "Si", "Si", "Si", "Si", "Si", "Si", "Si", "Si", "Si", "Si", "Si", "Si", "Si", "Si", "Si", "Si", "Si", "Si", "Si", "Si", "Si", "Si", "Si", "Si", "Si", "Si", "Si", "Si", "Si", "Si", "Si", "Si", "Si", "Si", "Si", "Si", "Si", "Si", "Si", "Si", "Si", "Si", "Si", "Si", "Si", "Si", "Si", "Si", "Si", "Si", "Si", "Si", "Si", "Si", "Si", "Ca", "Ca", "Ca", "Au", "Au", "Ca", "Au", "Au", "Au", "Au", "Au", "Au", "Au", "Au", "Ca", "Ca", "Au", "Au", "Au", "Au", "Au", "Au", "Au", "Au", "Au", "Au", "Ca", "Ca"], "cartesian_positions_angstrom": [[1.798, 5.827, -14.833], [3.403, 3.663, -14.554], [5.541, 1.933, -14.582], [7.589, 7.766, -14.577], [4.735, 6.906, -14.599], [0.513, 2.994, -13.742], [5.649, 4.599, -13.194], [3.733, 1.821, -12.539], [0.418, 5.808, -12.504], [3.173, 6.509, -12.399], [5.981, 7.668, -11.908], [1.094, 0.898, -11.832], [2.741, 3.995, -11.054], [7.657, 5.039, -10.281], [0.053, 2.478, -10.223], [3.811, 1.298, -10.116], [3.745, 6.591, -10.041], [5.751, 5.756, -8.955], [5.806, 1.921, -8.912], [1.808, 5.797, -8.827], [1.891, 1.95, -8.79], [5.853, 7.678, -7.539], [5.722, 3.849, -7.535], [1.998, 3.882, -7.445], [1.847, 0.015, -7.451], [3.88, 3.852, -6.084], [3.866, -0.006, -6.184], [-0.008, 3.853, -6.17], [-0.022, 0.001, -6.072], [3.846, 5.77, -4.76], [3.846, 1.923, -4.76], [0.0, 5.77, -4.76], [0.0, 1.923, -4.76], [5.77, 1.923, -3.4], [5.77, 5.77, -3.4], [1.923, 1.923, -3.4], [1.923, 5.77, -3.4], [5.77, 3.846, -2.04], [5.77, 7.693, -2.04], [1.923, 3.846, -2.04], [1.923, 7.693, -2.04], [0.0, 0.0, -0.68], [0.0, 3.846, -0.68], [3.846, 0.0, -0.68], [3.846, 3.846, -0.68], [0.0, 1.923, 0.68], [0.0, 5.77, 0.68], [3.846, 1.923, 0.68], [3.846, 5.77, 0.68], [1.923, 5.77, 2.04], [1.923, 1.923, 2.04], [5.77, 5.77, 2.04], [5.77, 1.923, 2.04], [1.923, 7.693, 3.4], [1.923, 3.846, 3.4], [5.77, 7.693, 3.4], [5.77, 3.846, 3.4], [3.846, 3.846, 4.76], [3.846, 0.0, 4.76], [0.0, 3.846, 4.76], [0.0, 0.0, 4.76], [3.801, 5.771, 6.124], [3.798, 1.925, 6.121], [7.73, 5.772, 6.13], [7.732, 1.921, 6.121], [5.765, 1.92, 7.374], [5.762, 5.776, 7.391], [1.917, 1.927, 7.588], [1.922, 5.776, 7.593], [5.752, 3.84, 8.685], [5.765, 7.705, 8.702], [1.908, 3.853, 8.986], [1.938, 7.703, 8.996], [7.492, 3.875, 10.222], [4.008, 3.837, 10.214], [7.537, 7.703, 10.208], [4.021, 7.707, 10.251], [7.042, 1.909, 11.591], [4.506, 5.758, 11.578], [4.523, 1.936, 11.638], [7.025, 5.831, 11.599], [1.866, 3.873, 12.342], [1.966, 7.651, 12.51], [5.892, 3.966, 13.645], [0.377, 1.951, 13.851], [3.502, 5.594, 13.862], [5.8, 7.68, 13.972], [3.582, 2.031, 13.919], [0.581, 5.766, 14.284], [3.234, 7.44, 15.762], [7.076, 3.175, 16.072], [0.209, 0.294, 16.216], [2.133, 2.283, 16.174], [4.237, 3.979, 16.143], [6.143, 5.94, 16.298], [1.401, 5.206, 17.26], [5.186, 1.218, 17.589], [0.511, 2.22, 18.483], [4.203, 6.035, 18.352], [2.34, 0.289, 18.441], [5.995, 4.032, 18.511], [3.203, 3.346, 19.115], [7.247, 7.06, 19.409], [4.385, 0.244, 20.564], [0.45, 4.397, 20.274], [6.346, 2.073, 20.507], [2.388, 6.176, 20.686], [5.298, 5.106, 21.314], [1.584, 1.512, 21.245]]}}, {"contact_face": "(111)", "contact_strains_percent": [-1.3, -5.1], "area_angstrom2": 74.0, "formula": "Au51Ca13Si87", "electron_barrier_eV": 0.65, "hole_barrier_eV": 0.47, "interface_energy_J_per_m2": 0.26, "k_mesh": [6, 2, 1], "largest_force_eV_per_angstrom": 0.049, "relaxation_settled": true, "thickest_mixed_layer_angstrom": 0.5, "contact_atoms": 64, "contact_atoms_over_3.6_angstrom_from_the_semiconductors": 44, "structure_from_the_learned_potential": {"lattice_angstrom": [[3.846, 3.846, 0.0], [-11.539, 7.693, 0.0], [-5.575, 0.917, 41.315]], "species": ["Au", "Au", "Au", "Au", "Au", "Au", "Ca", "Au", "Au", "Au", "Au", "Ca", "Ca", "Ca", "Au", "Au", "Au", "Si", "Si", "Au", "Si", "Au", "Si", "Si", "Si", "Si", "Si", "Si", "Si", "Si", "Si", "Si", "Si", "Si", "Si", "Si", "Si", "Si", "Si", "Si", "Si", "Si", "Si", "Si", "Si", "Si", "Si", "Si", "Si", "Si", "Si", "Si", "Si", "Si", "Si", "Si", "Si", "Si", "Si", "Si", "Si", "Si", "Si", "Si", "Si", "Si", "Si", "Si", "Si", "Si", "Si", "Si", "Si", "Si", "Si", "Si", "Si", "Si", "Si", "Si", "Si", "Si", "Si", "Si", "Si", "Si", "Si", "Si", "Si", "Si", "Si", "Si", "Si", "Si", "Si", "Si", "Si", "Si", "Si", "Si", "Si", "Si", "Si", "Au", "Si", "Si", "Si", "Au", "Au", "Au", "Au", "Au", "Au", "Ca", "Ca", "Ca", "Au", "Au", "Au", "Au", "Au", "Au", "Au", "Au", "Au", "Au", "Au", "Au", "Au", "Au", "Ca", "Ca", "Ca", "Au", "Au", "Au", "Au", "Au", "Au", "Au", "Au", "Au", "Au", "Au", "Au", "Au", "Au", "Au", "Ca", "Ca", "Ca"], "cartesian_positions_angstrom": [[-9.884, 7.135, -15.054], [-2.762, 7.222, -15.007], [1.515, 4.305, -15.197], [-1.304, 3.366, -14.884], [-7.264, 6.435, -14.423], [-3.636, 4.771, -14.198], [-8.587, 9.582, -13.722], [-0.519, 5.913, -13.886], [-0.021, 1.212, -13.71], [-4.841, 7.121, -13.147], [0.739, 3.723, -12.502], [-5.874, 4.364, -12.235], [-9.415, 6.223, -12.257], [-2.2, 3.079, -12.05], [-6.997, 7.42, -11.429], [3.598, 4.007, -11.204], [-3.975, 6.7, -10.344], [-7.72, 9.467, -10.279], [0.158, 2.458, -10.27], [-0.042, 5.066, -10.189], [-7.698, 5.354, -10.044], [-4.007, 3.964, -9.751], [-2.045, 5.831, -9.001], [-1.851, 2.0, -8.956], [-5.771, 5.714, -8.799], [-5.827, 9.593, -8.836], [-9.574, 9.634, -8.856], [-1.921, 3.896, -7.534], [1.98, 3.906, -7.538], [-5.791, 7.673, -7.473], [-9.642, 7.698, -7.5], [-1.924, 7.646, -7.433], [3.851, 3.856, -6.115], [-3.872, 7.689, -6.109], [-7.717, 7.685, -6.126], [0.028, 3.868, -6.164], [-3.825, 3.835, -6.112], [0.0, 1.923, -4.76], [-7.693, 5.77, -4.76], [-7.693, 9.616, -4.76], [0.0, 5.77, -4.76], [-3.846, 5.77, -4.76], [-5.77, 9.616, -3.4], [-1.923, 5.77, -3.4], [-5.77, 5.77, -3.4], [1.923, 1.923, -3.4], [-1.923, 1.923, -3.4], [-9.616, 7.693, -2.04], [-1.923, 7.693, -2.04], [-5.77, 7.693, -2.04], [1.923, 3.846, -2.04], [-1.923, 3.846, -2.04], [-3.846, 7.693, -0.68], [0.0, 3.846, -0.68], [-3.846, 3.846, -0.68], [-7.693, 7.693, -0.68], [3.846, 3.846, -0.68], [-7.693, 5.77, 0.68], [0.0, 5.77, 0.68], [-3.846, 5.77, 0.68], [-7.693, 9.616, 0.68], [0.0, 1.923, 0.68], [-1.923, 5.77, 2.04], [1.923, 1.923, 2.04], [-1.923, 1.923, 2.04], [-5.77, 5.77, 2.04], [-5.77, 9.616, 2.04], [-1.923, 7.693, 3.4], [1.923, 3.846, 3.4], [-1.923, 3.846, 3.4], [-5.77, 7.693, 3.4], [-9.616, 7.693, 3.4], [0.0, 3.846, 4.76], [-7.693, 7.693, 4.76], [3.846, 3.846, 4.76], [-3.846, 3.846, 4.76], [-3.846, 7.693, 4.76], [0.014, 5.769, 6.129], [-7.703, 9.615, 6.125], [-0.003, 1.921, 6.127], [-3.843, 5.766, 6.113], [-7.707, 5.774, 6.122], [-5.77, 5.785, 7.46], [-1.92, 5.741, 7.474], [-5.788, 9.627, 7.492], [-9.626, 9.597, 7.497], [-1.91, 1.92, 7.512], [-1.936, 7.689, 8.776], [-5.786, 7.702, 8.844], [1.935, 3.823, 8.857], [-9.644, 7.687, 8.892], [-1.893, 3.845, 8.891], [-3.831, 7.741, 10.153], [-3.895, 3.837, 10.154], [-7.702, 7.678, 10.227], [-7.733, 11.494, 10.279], [0.06, 3.837, 10.28], [-3.894, 5.806, 11.448], [-7.679, 5.761, 11.602], [0.08, 5.816, 11.61], [-7.712, 9.549, 11.663], [-0.001, 1.879, 11.662], [-1.986, 5.337, 12.712], [-1.882, 2.845, 12.995], [-5.722, 5.901, 12.928], [-5.749, 9.558, 12.983], [-9.66, 9.35, 13.07], [2.237, 4.014, 13.385], [-5.079, 3.635, 13.583], [-5.906, 7.699, 14.531], [-9.44, 7.474, 14.646], [-0.007, 2.003, 15.043], [-2.779, 4.774, 14.922], [0.237, 5.31, 15.306], [-6.871, 4.627, 15.621], [-8.45, 10.381, 15.898], [-7.603, 7.481, 16.96], [-5.687, 9.443, 16.798], [-3.975, 3.92, 17.196], [-1.474, 1.484, 17.469], [-4.949, 6.546, 17.06], [-10.234, 8.316, 17.386], [-2.187, 6.006, 17.294], [0.548, 3.375, 17.584], [-1.709, 3.585, 19.337], [-8.157, 10.11, 19.008], [-6.872, 4.876, 18.765], [-0.628, 6.398, 19.478], [0.39, 1.527, 19.844], [-5.985, 8.055, 19.204], [1.375, 4.392, 20.418], [-8.99, 7.11, 19.97], [-3.859, 5.718, 19.923], [-0.629, 2.6, 22.473], [-7.088, 9.009, 21.725], [-5.793, 3.818, 21.599], [-1.51, 5.035, 21.871], [0.172, 0.048, 22.21], [-6.398, 6.433, 21.471], [-3.269, 2.957, 22.032], [1.978, 2.073, 22.289], [-4.494, 8.368, 21.604], [1.428, 4.519, 23.919], [-8.886, 7.125, 23.626], [-4.01, 5.576, 23.305], [-2.225, 3.504, 24.643], [-7.799, 10.115, 24.545], [-6.82, 5.224, 23.93], [0.605, 1.507, 25.124], [-5.712, 7.922, 24.51], [-1.321, 6.508, 24.557]]}, "structure_relaxed_in_r2scan": {"lattice_angstrom": [[3.846, 3.846, 0.0], [-11.539, 7.693, 0.0], [-5.546, 0.923, 41.275]], "species": ["Au", "Au", "Au", "Au", "Au", "Au", "Ca", "Au", "Au", "Au", "Au", "Ca", "Ca", "Ca", "Au", "Au", "Au", "Si", "Si", "Au", "Si", "Au", "Si", "Si", "Si", "Si", "Si", "Si", "Si", "Si", "Si", "Si", "Si", "Si", "Si", "Si", "Si", "Si", "Si", "Si", "Si", "Si", "Si", "Si", "Si", "Si", "Si", "Si", "Si", "Si", "Si", "Si", "Si", "Si", "Si", "Si", "Si", "Si", "Si", "Si", "Si", "Si", "Si", "Si", "Si", "Si", "Si", "Si", "Si", "Si", "Si", "Si", "Si", "Si", "Si", "Si", "Si", "Si", "Si", "Si", "Si", "Si", "Si", "Si", "Si", "Si", "Si", "Si", "Si", "Si", "Si", "Si", "Si", "Si", "Si", "Si", "Si", "Si", "Si", "Si", "Si", "Si", "Si", "Au", "Si", "Si", "Si", "Au", "Au", "Au", "Au", "Au", "Au", "Ca", "Ca", "Ca", "Au", "Au", "Au", "Au", "Au", "Au", "Au", "Au", "Au", "Au", "Au", "Au", "Au", "Au", "Ca", "Ca", "Ca", "Au", "Au", "Au", "Au", "Au", "Au", "Au", "Au", "Au", "Au", "Au", "Au", "Au", "Au", "Au", "Ca", "Ca", "Ca"], "cartesian_positions_angstrom": [[-9.885, 7.126, -15.071], [-2.786, 7.224, -14.997], [1.525, 4.34, -15.171], [-1.233, 3.408, -14.855], [-7.286, 6.418, -14.414], [-3.57, 4.766, -14.105], [-8.592, 9.594, -13.72], [-0.53, 5.938, -13.852], [0.014, 1.205, -13.715], [-4.862, 7.126, -13.165], [0.749, 3.692, -12.476], [-5.873, 4.363, -12.239], [-9.453, 6.226, -12.258], [-2.179, 2.985, -12.055], [-7.044, 7.453, -11.501], [3.596, 4.02, -11.193], [-3.981, 6.735, -10.31], [-7.74, 9.47, -10.291], [0.143, 2.467, -10.255], [-0.038, 5.062, -10.16], [-7.677, 5.401, -10.083], [-3.963, 3.984, -9.793], [-2.043, 5.814, -8.995], [-1.85, 2.0, -8.928], [-5.777, 5.699, -8.782], [-5.82, 9.592, -8.862], [-9.587, 9.632, -8.854], [-1.937, 3.899, -7.518], [1.978, 3.898, -7.528], [-5.793, 7.676, -7.482], [-9.646, 7.691, -7.51], [-1.916, 7.625, -7.435], [3.852, 3.853, -6.111], [-3.872, 7.691, -6.113], [-7.722, 7.686, -6.128], [0.025, 3.864, -6.16], [-3.829, 3.833, -6.097], [0.0, 1.923, -4.76], [-7.693, 5.77, -4.76], [-7.693, 9.616, -4.76], [0.0, 5.77, -4.76], [-3.846, 5.77, -4.76], [-5.77, 9.616, -3.4], [-1.923, 5.77, -3.4], [-5.77, 5.77, -3.4], [1.923, 1.923, -3.4], [-1.923, 1.923, -3.4], [-9.616, 7.693, -2.04], [-1.923, 7.693, -2.04], [-5.77, 7.693, -2.04], [1.923, 3.846, -2.04], [-1.923, 3.846, -2.04], [-3.846, 7.693, -0.68], [0.0, 3.846, -0.68], [-3.846, 3.846, -0.68], [-7.693, 7.693, -0.68], [3.846, 3.846, -0.68], [-7.693, 5.77, 0.68], [0.0, 5.77, 0.68], [-3.846, 5.77, 0.68], [-7.693, 9.616, 0.68], [0.0, 1.923, 0.68], [-1.923, 5.77, 2.04], [1.923, 1.923, 2.04], [-1.923, 1.923, 2.04], [-5.77, 5.77, 2.04], [-5.77, 9.616, 2.04], [-1.923, 7.693, 3.4], [1.923, 3.846, 3.4], [-1.923, 3.846, 3.4], [-5.77, 7.693, 3.4], [-9.616, 7.693, 3.4], [0.0, 3.846, 4.76], [-7.693, 7.693, 4.76], [3.846, 3.846, 4.76], [-3.846, 3.846, 4.76], [-3.846, 7.693, 4.76], [0.015, 5.769, 6.132], [-7.7, 9.614, 6.126], [-0.001, 1.921, 6.13], [-3.836, 5.766, 6.113], [-7.704, 5.776, 6.125], [-5.763, 5.786, 7.46], [-1.916, 5.738, 7.482], [-5.786, 9.63, 7.498], [-9.62, 9.599, 7.498], [-1.911, 1.924, 7.516], [-1.927, 7.695, 8.776], [-5.772, 7.7, 8.842], [1.932, 3.822, 8.858], [-9.638, 7.692, 8.897], [-1.896, 3.844, 8.906], [-3.819, 7.741, 10.156], [-3.898, 3.838, 10.169], [-7.686, 7.672, 10.226], [-7.73, 11.517, 10.281], [0.061, 3.833, 10.286], [-3.9, 5.818, 11.457], [-7.66, 5.76, 11.608], [0.072, 5.808, 11.613], [-7.689, 9.555, 11.638], [0.018, 1.882, 11.691], [-1.992, 5.366, 12.709], [-1.9, 2.857, 12.991], [-5.709, 5.877, 12.942], [-5.738, 9.568, 12.967], [-9.618, 9.371, 13.052], [2.268, 4.036, 13.397], [-5.115, 3.625, 13.713], [-5.945, 7.708, 14.499], [-9.439, 7.493, 14.634], [-0.081, 2.037, 15.06], [-2.773, 4.838, 14.917], [0.258, 5.293, 15.327], [-6.943, 4.674, 15.62], [-8.451, 10.379, 15.886], [-7.607, 7.476, 16.96], [-5.719, 9.455, 16.773], [-3.961, 3.933, 17.168], [-1.451, 1.416, 17.501], [-4.995, 6.556, 17.049], [-10.215, 8.307, 17.375], [-2.256, 6.115, 17.284], [0.562, 3.323, 17.588], [-1.737, 3.582, 19.283], [-8.115, 10.07, 18.999], [-6.911, 4.953, 18.776], [-0.64, 6.393, 19.432], [0.363, 1.503, 19.841], [-5.96, 8.078, 19.204], [1.37, 4.366, 20.406], [-8.986, 7.13, 20.007], [-3.871, 5.724, 19.889], [-0.62, 2.63, 22.463], [-7.082, 9.005, 21.718], [-5.781, 3.821, 21.559], [-1.553, 5.037, 21.793], [0.163, 0.05, 22.204], [-6.382, 6.43, 21.446], [-3.262, 2.932, 21.978], [1.977, 2.059, 22.252], [-4.489, 8.366, 21.61], [1.422, 4.519, 23.825], [-8.879, 7.115, 23.572], [-4.007, 5.557, 23.271], [-2.251, 3.479, 24.614], [-7.789, 10.082, 24.493], [-6.816, 5.197, 23.883], [0.609, 1.481, 25.082], [-5.681, 7.898, 24.54], [-1.328, 6.483, 24.523]]}}], "notes_on_the_results": {"notes": ["at electron barriers under 0.11 eV the Fermi level is inside r²SCAN's own conduction band, whose electrons may hold the barrier up", "the search could add or remove atoms at the chemical potentials given, as if from a reservoir, and the interface energy includes what that gained; had the two crystals been their only source, with pure elements left over, the same cells would give 0.95 J/m², or less if those elements reacted in turn"]}, "run_times": ["structure search with the learned potential PET-MAD, 2 runs (109 to 151 atoms): 467 to 574 s each on 16 vCPUs (AMD EPYC).", "r²SCAN relaxation in our DFT code, 2 runs (109 to 151 atoms): 80 to 339 s each on 16 vCPUs (AMD EPYC, Intel Xeon).", "r²SCAN single point in our DFT code (109 atoms): 293 s on 16 vCPUs (Intel Xeon).", "r²SCAN single point in our DFT code (151 atoms): 162 s on 16 vCPUs (AMD EPYC)."]}